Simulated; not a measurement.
{"film": "amorphous InGaZnO₄ of low density (4.75 g/cm³)", "defect": "one added H", "method": "Plane-wave PAW DFT in VASP 6.6.1, with the potentials In_d, Ga_d_GW, Zn, O and H, at 450 eV, in a periodic amorphous cell of about 72 metal atoms, made self-consistent at the one k-point (¼, ¼, ¼). Each run begins with a rough one in PBEsol, which in a charged cell gives a BRMIX warning, as it starts from neutral atoms. Every run is a single point at a structure that r²SCAN relaxed in our DFT code, in a cell that a learned potential had quenched. A defect's structure is a minimum from a search about one site. It needn't be the lowest there, nor its charge the stable one. The cell has one defect for about 100 O, and a uniform background cancels any charge. Its O are matched to the perfect film's by the least movement, which also names any vacant site, and a distance from the defect is from the nearest of that site and its H. r²SCAN and LAK are meta-GGAs, and HSE06 is a screened hybrid. A shift is a core electron's binding energy, as XPS sees it, less its element's mean in the perfect cell. An initial-state shift has no hole, and is that of the depth of r²SCAN's 1s level, for the metals too. A shift with the hole comes from the cost in total energy of taking an electron from one atom's O 1s, In 3d, Ga 2p or Zn 2p shell and out of the cell, while the valence electrons relax, without spin, and the atoms and the other core electrons are held. That cost less the 1s level's depth is set against its mean over eight O, or two atoms of that metal, drawn at random from the perfect cell, and the difference is added to the initial-state shift. A defect's cell is aligned with the perfect one on the levels of the half of the atoms that lie furthest from the defect. The atoms described are any hydroxyl's O, the nearest metal to any H on metal and, where electrons are trapped, the nearby metal or pair of metals whose spheres gain most s electrons in r²SCAN. Beside an H, those must also match the metals that hold the electrons in our DFT code. If that leaves no O or no metal, the most changed one is added, which is that within 4 Å whose 1s level the defect moves most, up or down. In, Ga and Zn count as bonded to O within 2.65, 2.35 and 2.5 Å, and to H within 2.45, 2.2 and 2.25, and H to O within 1.3.", "film's_making": "The film is modelled by 8 cubic, periodic and stoichiometric cells of 168 atoms, with no surface and no hydrogen of their own. A learned potential cooled each from a melt, at 10 K/ps from 1,900 to 700 K, in a swollen box that it then released, which left it less dense, with wider voids. r²SCAN relaxed the cells to zero pressure, though a cube keeps a shear stress of about 1 GPa, and aged them: it put a vacancy (neutral, and +2) or a proton at each O, or a hydride beside each metal atom, relaxed, undid that and relaxed again, and kept any form that was over 0.04 eV lower with no O–O or metal–metal bond. A wider search can still find lower ones. A sputtered or ALD film isn't made so, and its structure may differ.", "known_errors": "An initial-state shift can have the wrong sign beside a defect: in our first 450 or so defects, r²SCAN's hole added 0.4 to 1.0 eV at a hydroxyl, and took 0.3 to 1.0 eV from a metal with trapped electrons, 0.2 ± 0.1 from a hydride's metal and 0.1 ± 0.2 from an O beside a vacancy. Beside a charged defect that was alone, with no free carriers, the shifts would be roughly 0.2 eV higher for each positive charge and lower for each negative one, which can be 100% of them, and that isn't added. The few drawn atoms leave the zero of the shifts with a hole unsure by about 0.04 eV, or 8% of a shift of 0.5 eV. In five defects' cells, a cutoff of 600 eV or four k-points moved r²SCAN's shifts by at most 0.01 eV, or 2% of their mean size. Between gases, such shifts were within about 5% of those of PySCF with all electrons, though each metal had only two or three gases. No larger cell was tried, and no second code has repeated a film.", "lab_check": "Against hydroxyls' measured O 1s shifts in eight crystalline hydroxides and oxyhydroxides, r²SCAN's were 14% (0.16 eV) off on average, mostly too small, which passes our bar of 25%. LAK's and HSE06's were 12% off. In amorphous InGaZnO₄, ZnGa₂O₄ and ZnAl₂O₄, seven separations of O 1s from a metal's line, less the same in that metal's own oxide, were 92% (0.23 eV) off in r²SCAN, which misses that bar, though the sources themselves scatter by 0.1 to 0.3 eV. The shifts of metal–metal bonds in GaSe and InSe had the right sign and were 33% too small, but are too few for a test. No shift at a vacancy or a hydride was checked.", "series": "XPS shifts: added H atoms in amorphous InGaZnO₄ of low density (4.75 g/cm³)", "cell": {"name": "cell 2, site 107", "atoms_with_no_defect": "In24 Ga24 Zn24 O96", "side_Å": 13.91, "film's_density_g/cm³": 4.75}, "charge": "+1", "hydrogen_is": "a hydroxyl", "atoms_within_4_Å_of_the_defect_or_described_below,_by_their_numbers_in_this_cell,_xyz_in_Å": "H 168: 0.00 0.00 0.00; O 151: 0.40 0.08 -0.89; O 137: 0.62 -1.41 1.49; Zn 67: -1.28 -0.58 -1.98; In 18: 1.86 -1.59 -0.43; Zn 61: 1.74 1.68 -0.83; O 107: -2.22 -1.23 -0.49; O 155: 3.14 -0.10 0.28; O 141: 0.33 -3.15 -0.62; Ga 29: -0.22 -3.05 1.13; O 82: 0.56 2.86 -1.79; O 167: 2.54 2.51 0.86; Ga 34: 1.53 -1.43 3.10; O 91: 1.73 -2.03 -2.66; In 7: -3.80 -0.59 0.66; O 84: -1.07 -2.14 -3.18; O 143: -1.33 0.59 -3.72", "atoms": [{"line": "O 1s of atom 151", "is": "a hydroxyl's O", "neighbours_(and_how_many_O_each_metal_has)": "Zn at 2.09 Å (4 O), Zn at 2.11 Å (4 O), In at 2.26 Å (6 O); H at 0.975 Å", "from_the_defect_Å": 0.98, "in_the_perfect_film": "Zn at 1.85 Å (3 O), Zn at 1.91 Å (4 O), In at 2.08 Å (6 O)", "moved_from_there_Å": 0.43, "initial-state_shift_in_r²SCAN_eV": 0.93, "of_which_the_change_from_the_perfect_film_eV": 1.69, "shift_with_the_hole_eV": {"r²SCAN": 1.52, "LAK": 1.61, "HSE06": 1.53}}, {"line": "Zn 2p of atom 61", "is": "the most changed metal within 4 Å", "neighbours": "O at 1.93, 1.98, 2.04 and 2.09 Å; nearest metal Ga at 2.99 Å", "from_the_defect_Å": 2.55, "in_the_perfect_film": "O at 1.91, 1.93, 2.00 and 2.09 Å; nearest metal Ga at 3.04 Å", "moved_from_there_Å": 0.1, "initial-state_shift_in_r²SCAN_eV": -0.17, "of_which_the_change_from_the_perfect_film_eV": 0.49, "shift_with_the_hole_eV": {"r²SCAN": 0.01, "LAK": 0.03, "HSE06": 0.01}}], "other_atoms_within_4_Å": {"columns": "the atom (and its neighbours), its distance from the defect in Å, its initial-state shift in r²SCAN, and the change in that from the perfect film, in eV", "rows": ["O 137 (InGa2) 2.14 -0.13 0.22", "Zn 67 (4 O, was 3 O) 2.43 0.30 0.23", "In 18 (6 O) 2.48 -0.11 0.41", "O 107 (InZn2) 2.59 -0.44 0.18", "O 155 (In2Ga) 3.16 0.02 0.28", "O 141 (InGa2) 3.22 -0.05 0.12", "Ga 29 (4 O) 3.26 -0.21 0.05", "O 82 (InZn2) 3.42 -0.15 0.24", "O 167 (InGaZn) 3.67 0.07 0.07", "Ga 34 (4 O) 3.75 0.02 0.07", "O 91 (InGa2) 3.77 0.19 0.30", "In 7 (5 O) 3.90 -0.39 0.06", "O 84 (InGaZn) 3.98 0.02 0.12", "O 143 (In2GaZn, was In2Ga) 3.99 0.83 0.73"]}, "initial-state_shifts_in_r²SCAN_of_the_cell's_95_O_other_than_a_hydroxyl's": {"mean_change_from_the_perfect_film_of_the_9_within_4_Å_eV": 0.25, "greatest_eV": {"here": 1.28, "at_the_same_sites_in_the_perfect_film": 1.26}, "number_over_+0.8_eV": {"here": 3, "at_the_same_sites_in_the_perfect_film": 3}}, "rough_addition_to_the_shifts_beside_the_defect_if_it_were_alone,_with_no_background_or_free_carriers,_as_a_point_charge_in_the_film's_calculated_static_permittivity_eV": 0.3, "mean_seconds_for_one_hole_on_16_vCPUs,_with_the_last_two_starting_from_r²SCAN's_orbitals": {"the start in PBEsol": 608, "r²SCAN": 596, "LAK": 685, "HSE06": 2808}, "run_times": ["r²SCAN ground state, with core levels and field gradients, in VASP, 2 runs (168 to 169 atoms): 542 to 794 s each on 16 vCPUs (AMD EPYC, Intel Xeon).", "single points with a core hole in r²SCAN, then LAK, then HSE06, in VASP, 2 runs (169 atoms): 4,247 to 5,151 s each on 16 vCPUs (AMD EPYC).", "LAK ground state, with core levels and field gradients, in VASP (169 atoms): 1,244 s on 16 vCPUs (AMD EPYC).", "HSE06 ground state, with core levels and field gradients, in VASP (169 atoms): 2,026 s on 16 vCPUs (Intel Xeon)."]}